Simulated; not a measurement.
{"formula": "C16H12CdN6S4", "space_group": "P2_1/c", "property": "orbital make-up of the electronic states", "method": {"name": "r²SCAN+rVV10, with Löwdin's projections of the states", "program": "our DFT code", "known_error": "In our tests on 61 crystals, our DFT code and VASP agreed within 0.05 eV on a centre and 1 point on a share nine times in ten, but another choice of orbitals often changes a share by 10 to 60% of itself, and typically moves a centre by 0.1 eV, or by 0.3 for an early metal's d and 0.7 for a metal's p."}, "notes": ["Our DFT code projects the states on free atoms' orbitals, made orthogonal by Löwdin's method, and our own script averages over energy, so counts and shares are approximate.", "A shell's centre is the mean energy of the middle 80% of its filled states, over all its element's atoms, and its marks are the means around their 10% and 90% points. Its count includes its share of the bonds, so a formally empty shell has one too.", "In our tests against measurement (in arXiv:1505.05245 and arXiv:2007.11150), r²SCAN put the d states of Zn and Cd 1.6 to 3.2 eV too high.", "Energies are from the valence-band top, and states are counted down to −12 eV, or −17 for Cd 4d. A shell may have gaps between its marks, so its centre is a mean and needn't be a level. Weight in a distant band can pull a mark far out, and the centre too.", "The shares of the highest filled and the lowest empty state are means over any states that are degenerate with them. Those within 0.3 eV can differ, since a flatter band nearby can outweigh that state.", "The rest of the states lies in shells that aren't named, such as most elements' outer s, or in no orbital, as between the atoms. Most metals' empty p shells aren't projected on, so their neighbours' counts and shares take in part of that weight.", "The remaining notes are on the crystal's structure and ground state.", "The gap in r²SCAN+rVV10 is typically 20 to 30% too narrow, by our tests."], "caution": "Some of these results are doubtful; see the notes after them.", "values": {"filled_shells": {"Cd 4d": {"electrons_per_atom": 10.0, "centre_eV": -6.96, "lower_mark_eV": -7.8, "upper_mark_eV": -5.0}, "C 2p": {"electrons_per_atom": 2.5, "centre_eV": -5.19, "lower_mark_eV": -8.9, "upper_mark_eV": -2.3}, "N 2p": {"electrons_per_atom": 3.5, "centre_eV": -4.18, "lower_mark_eV": -8.5, "upper_mark_eV": -0.5}, "H 1s": {"electrons_per_atom": 0.6, "centre_eV": -6.83, "lower_mark_eV": -10.2, "upper_mark_eV": -4.3}, "S 3p": {"electrons_per_atom": 4.3, "centre_eV": -1.94, "lower_mark_eV": -5.9, "upper_mark_eV": -0.3}}, "shares_within_0.3_eV_of_the_valence_band_top_percent": {"S 3p": 69, "N 2p": 26, "C 2p": 2, "Cd 4d": 1, "the rest": 2}, "shares_within_0.3_eV_of_the_conduction_band_bottom_percent": {"C 2p": 78, "N 2p": 19, "S 3p": 1, "the rest": 3}, "shares_of_the_highest_filled_state_percent": {"S 3p": 67, "N 2p": 28, "Cd 4d": 2, "C 2p": 1, "the rest": 1}, "shares_of_the_lowest_empty_state_percent": {"C 2p": 76, "N 2p": 19, "S 3p": 2, "the rest": 3}}, "structure": {"cell": {"a": 5.861, "b": 11.292, "c": 14.74, "beta": 98.6}, "sites": [["Cd", "2a", 0, 0, 0], ["C", "4e", 0.046, 0.023, 0.5408], ["C", "4e", 0.0524, 0.6528, 0.6954], ["C", "4e", 0.2586, 0.5169, 0.0955], ["C", "4e", 0.3228, 0.0334, 0.6824], ["C", "4e", 0.4018, 0.6049, 0.0671], ["C", "4e", 0.4044, 0.14, 0.3749], ["C", "4e", 0.4911, 0.6421, 0.464], ["C", "4e", 0.4845, 0.0061, 0.2612], ["N", "4e", -0.0111, 0.5754, 0.6441], ["N", "4e", 0.3187, 0.6147, 0.4895], ["N", "4e", 0.3532, 0.0905, 0.2913], ["H", "4e", 0.0408, 0.5945, 0.9286], ["H", "4e", 0.2192, 0.1027, 0.706], ["H", "4e", 0.2098, 0.1209, 0.2491], ["H", "4e", 0.3635, 0.6474, 0.0009], ["H", "4e", 0.2869, 0.2072, 0.3925], ["H", "4e", 0.4301, 0.5262, 0.6924], ["S", "4e", 0.1379, 0.7544, 0.771], ["S", "4e", 0.2706, 0.1867, 0.0703]], "relaxed_in": "r²SCAN+rVV10", "starting_structure": "a measured one from the Crystallography Open Database"}, "ground_state": {"method": "r²SCAN+rVV10", "program": "our DFT code", "energy_above_hull_meV_per_atom": 239, "magnetic_order": "none"}, "notes_on_the_results": {"notes": ["What a shell has below the lowest energy that is counted, as in the 2s bands of N, O and F, is left out, so its count can be short. That limit may run through a band here, so the marks and centres of H 1s may depend on it.", "The remaining notes are on the crystal's structure and ground state.", "Its volume ends 6% smaller than in the measured structure from which it began. The calculation leaves out thermal and zero-point expansion."]}, "run_times": {"this_property": ["Our DFT code, r²SCAN+rVV10 single point with density of states (78 atoms, 45 k-points, 200-point k-mesh for the density of states): 3.0 min on 16 vCPUs (AMD EPYC)."]}}